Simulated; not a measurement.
{"formula": "C19H18ClNO", "space_group": "P-1", "property": "orbital make-up of the electronic states", "method": {"name": "r²SCAN+rVV10, with Löwdin's projections of the states", "program": "our DFT code", "known_error": "In our tests on 61 crystals, our DFT code and VASP agreed within 0.05 eV on a centre and 1 point on a share nine times in ten, but another choice of orbitals often changes a share by 10 to 60% of itself, and typically moves a centre by 0.1 eV, or by 0.3 for an early metal's d and 0.7 for a metal's p."}, "notes": ["Our DFT code projects the states on free atoms' orbitals, made orthogonal by Löwdin's method, and our own script averages over energy, so counts and shares are approximate.", "A shell's centre is the mean energy of the middle 80% of its filled states, over all its element's atoms, and its marks are the means around their 10% and 90% points. Its count includes its share of the bonds, so a formally empty shell has one too.", "Energies are from the valence-band top, and states are counted down to −12 eV. A shell may have gaps between its marks, so its centre is a mean and needn't be a level. Weight in a distant band can pull a mark far out, and the centre too.", "The shares of the highest filled and the lowest empty state are means over any states that are degenerate with them. Those within 0.3 eV can differ, since a flatter band nearby can outweigh that state.", "The rest of the states lies in shells that aren't named, such as most elements' outer s, or in no orbital, as between the atoms.", "The remaining notes are on the crystal's structure and ground state.", "In a crystal of molecules, the gap in r²SCAN+rVV10 was typically 35 to 45% narrower than by G₀W₀ in our tests."], "caution": "Some of these results are doubtful; see the notes after them.", "structure": {"cell": {"a": 6.228, "b": 8.4, "c": 15.068, "alpha": 102.25, "beta": 92.35, "gamma": 106.51}, "sites": [["C", "2i", 0.0159, 0.2901, 0.3453], ["C", "2i", 0.0151, 0.6969, 0.563], ["C", "2i", 0.0403, 0.8028, 0.1138], ["C", "2i", 0.1122, 0.1068, 0.1605], ["C", "2i", 0.0997, 0.9144, 0.8835], ["C", "2i", 0.158, 0.307, 0.4995], ["C", "2i", 0.1818, 0.9615, 0.1573], ["C", "2i", 0.205, 0.6865, 0.3047], ["C", "2i", 0.2141, 0.4309, 0.1853], ["C", "2i", 0.2243, 0.2858, 0.3158], ["C", "2i", 0.2352, 0.0757, 0.9261], ["C", "2i", 0.2654, 0.2797, 0.216], ["C", "2i", 0.3072, 0.8451, 0.3632], ["C", "2i", 0.33, 0.6022, 0.2478], ["C", "2i", 0.3363, 0.1597, 0.6914], ["C", "2i", 0.3639, 0.3002, 0.47], ["C", "2i", 0.3973, 0.2909, 0.3787], ["C", "2i", 0.4394, 0.3186, 0.7499], ["C", "2i", 0.4625, 0.0783, 0.6344], ["H", "2i", 0.0332, 0.4127, 0.1806], ["H", "2i", 0.025, 0.6264, 0.3021], ["H", "2i", 0.0811, 0.6847, 0.1085], ["H", "2i", 0.1217, 0.7146, 0.7029], ["H", "2i", 0.1343, 0.3183, 0.5711], ["H", "2i", 0.1734, 0.6865, 0.5392], ["H", "2i", 0.1627, 0.8079, 0.8865], ["H", "2i", 0.1568, 0.0987, 0.69], ["H", "2i", 0.2083, 0.9098, 0.4069], ["H", "2i", 0.2636, 0.4285, 0.1161], ["H", "2i", 0.269, 0.3338, 0.954], ["H", "2i", 0.3448, 0.9724, 0.1903], ["H", "2i", 0.3417, 0.3828, 0.7943], ["H", "2i", 0.4025, 0.1041, 0.9604], ["H", "2i", 0.3817, 0.9558, 0.5883], ["H", "2i", 0.4415, 0.7101, 0.6447], ["H", "2i", 0.4996, 0.306, 0.5192], ["H", "2i", 0.4647, 0.6842, 0.8498], ["O", "2i", 0.4927, 0.2858, 0.2081], ["N", "2i", 0.1635, 0.2117, 0.9259], ["Cl", "2i", 0.3165, 0.6111, 0.9618]], "relaxed_in": "r²SCAN+rVV10", "starting_structure": "a measured one from the Crystallography Open Database"}, "values": {"filled_shells": {"C 2p": {"electrons_per_atom": 2.8, "centre_eV": -4.47, "lower_mark_eV": -9.1, "upper_mark_eV": -0.7}, "H 1s": {"electrons_per_atom": 0.7, "centre_eV": -5.59, "lower_mark_eV": -9.8, "upper_mark_eV": -2.5}, "O 2p": {"electrons_per_atom": 4.7, "centre_eV": -3.49, "lower_mark_eV": -8.1, "upper_mark_eV": -0.9}, "N 2p": {"electrons_per_atom": 3.4, "centre_eV": -7.11, "lower_mark_eV": -11.4, "upper_mark_eV": -2.8}, "Cl 3p": {"electrons_per_atom": 5.7, "centre_eV": -0.73, "lower_mark_eV": -1.4, "upper_mark_eV": -0.3}}, "shares_within_0.3_eV_of_the_valence_band_top_percent": {"C 2p": 77, "Cl 3p": 20, "O 2p": 1, "H 1s": 1, "the rest": 1}, "shares_within_0.3_eV_of_the_conduction_band_bottom_percent": {"C 2p": 74, "N 2p": 21, "O 2p": 1, "the rest": 4}, "shares_of_the_highest_filled_state_percent": {"C 2p": 95, "Cl 3p": 3, "the rest": 1}, "shares_of_the_lowest_empty_state_percent": {"C 2p": 75, "N 2p": 19, "O 2p": 1, "H 1s": 1, "the rest": 5}}, "ground_state": {"method": "r²SCAN+rVV10", "program": "our DFT code", "energy_above_hull_meV_per_atom": 174, "magnetic_order": "none"}, "notes_on_the_results": {"notes": ["What a shell has below the lowest energy that is counted, as in the 2s bands of N, O and F, is left out, so its count can be short. That limit may run through a band here, so the marks and centres of N 2p may depend on it."]}, "run_times": {"this_property": ["Our DFT code, r²SCAN+rVV10 single point with density of states (80 atoms, 60 k-points, 280-point k-mesh for the density of states): 4.0 min on 16 vCPUs (AMD EPYC)."]}}